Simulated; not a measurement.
{"material": "amorphous Al₀.₆Ti₀.₄O₁.₂₄N₀.₃₁ on GaN", "family": "amorphous insulators on GaN and silicon carbide", "design": {"channel": "GaN", "host": "Al", "guest": "Ti", "share": 0.4, "nitrogen": 0.2}, "what": "one cell of amorphous Al₀.₆Ti₀.₄O₁.₂₄N₀.₃₁", "formula": "Al27Ti18N13O57", "method": "Quenched from the melt with the learned potential PET-MAD, which also gave the vibrations, and relaxed with its cell in r²SCAN (our DFT code). The gap with vibrations is from one snapshot, so its difference from the gap at rest is noisy. A gap is at Γ. It passes over one filled level for every 20 anions, and up to as many empty ones that are spread over fewer than ten atoms. The optical permittivity is from r²SCAN in VASP.", "check_against_measurements": {"summary": "Barriers for holes were compared with 18 photoemission values from three groups, mostly of simple oxides on GaN. A change of insulator within one group's values was 0.63 eV off, against 1.03 eV for predicting no change, but among the metal oxides alone it was hardly better than predicting no change. Barriers for electrons failed the same check (1.6 eV off, no better than no change), and oxynitrides, the interface's own dipole and the other properties are unchecked.", "properties": {"barrier for holes": {"bar": "missed, with an error in a change of 0.63 eV, where 0.5 was allowed and predicting no change gives 1.03", "least_change_taken_as_resolved": "0.65 eV"}}, "failed": {"barrier for electrons": "an error in a change of 1.63 eV, against a bar of 0.50 and 1.60 for predicting no change"}}, "known_limit": "Against 12 measured cases on GaN and SiC, ten of this method's conduction edges were within about 0.8 eV, as often high as low. MgO's was about 3 eV too low, and that of an oxide of Al and Ti 1.5 eV too high. So a change in the barrier for electrons between insulators was no better than predicting none.", "caveats": ["By our own rule, a cell is partly crystallised if its cations' strongest Bragg peak is over half a perfect crystal's. Glassy ones have 0.15 to 0.4 of it, and some lie between.", "The hybrid's gaps of these glasses can miss those of real films by about 2 eV either way. Silica's is 9.9 eV against a measured 8.9 (Afanas'ev and Stesmans, 2000), and MgO's barriers on GaN are 2.3 eV for holes and 0.1 for electrons, against a measured 1.2 and 2.8 (Supardan and colleagues, 2019)."], "quench_ps": 14.7, "partly_crystallised": false, "density_g_cm3": 3.265, "optical_permittivity_zz": 4.087, "gap_ev": {"r2scan": 3.129, "hse06": 4.265, "dielectric_dependent_pbe0": 4.983, "dielectric_dependent_pbe0_with_vibrations": 4.698}, "cations": {"Al": {"anions_around": 4.444, "median_bond_angstrom": 1.82}, "Ti": {"anions_around": 5.056, "median_bond_angstrom": 1.927}}, "largest_force_left_ev_angstrom": 0.029, "structure_from_learned_potential": {"lattice_angstrom": [[11.101, 0.0, 0.0], [0.0, 11.101, 0.0], [0.0, 0.0, 11.101]], "sites_fractional": [["Al", 0.8006, 0.3149, 0.1968], ["O", 0.3162, 0.0791, 0.8882], ["O", 0.9525, 0.7492, 0.5494], ["O", 0.7461, 0.2906, 0.9032], ["O", 0.4723, 0.6197, 0.4861], ["O", 0.2532, 0.7728, 0.9205], ["Al", 0.9617, 0.5428, 0.1822], ["Al", 0.8232, 0.7846, 0.2046], ["O", 0.5945, 0.2843, 0.7372], ["Ti", 0.0826, 0.1908, 0.2838], ["N", 0.0587, 0.198, 0.4665], ["O", 0.504, 0.0501, 0.699], ["Ti", 0.2321, 0.1953, 0.8174], ["Ti", 0.7288, 0.0244, 0.4531], ["O", 0.2607, 0.1314, 0.3749], ["O", 0.8898, 0.9983, 0.5065], ["O", 0.0277, 0.8497, 0.9767], ["Ti", 0.1472, 0.6754, 0.3131], ["O", 0.3306, 0.4358, 0.0431], ["O", 0.7809, 0.5935, 0.9435], ["Al", 0.6631, 0.4635, 0.37], ["Al", 0.8631, 0.265, 0.7954], ["N", 0.8134, 0.4716, 0.1619], ["O", 0.4085, 0.1925, 0.5433], ["Al", 0.1418, 0.5919, 0.6971], ["Al", 0.4354, 0.5382, 0.9885], ["O", 0.9335, 0.2323, 0.1996], ["N", 0.0288, 0.6628, 0.8241], ["O", 0.6191, 0.9249, 0.547], ["O", 0.62, 0.9367, 0.1284], ["O", 0.5414, 0.1343, 0.938], ["O", 0.4834, 0.2656, 0.3137], ["O", 0.6149, 0.7657, 0.8935], ["O", 0.363, 0.933, 0.5227], ["Al", 0.4171, 0.0504, 0.005], ["Ti", 0.6941, 0.551, 0.0883], ["O", 0.0494, 0.0477, 0.2186], ["O", 0.3064, 0.3782, 0.4665], ["O", 0.9293, 0.6893, 0.1242], ["Al", 0.6728, 0.2985, 0.5962], ["Al", 0.3491, 0.1948, 0.2545], ["O", 0.0354, 0.5161, 0.6089], ["Ti", 0.4856, 0.0406, 0.5324], ["O", 0.814, 0.3467, 0.659], ["N", 0.3595, 0.2957, 0.7859], ["O", 0.2877, 0.5335, 0.6309], ["Ti", 0.9281, 0.7057, 0.9483], ["Al", 0.6936, 0.1609, 0.9928], ["O", 0.1836, 0.4828, 0.8187], ["O", 0.0054, 0.9014, 0.7504], ["Al", 0.6356, 0.1861, 0.3066], ["Al", 0.9712, 0.8718, 0.4433], ["Al", 0.6376, 0.3983, 0.8443], ["Ti", 0.4478, 0.6475, 0.2554], ["O", 0.9252, 0.1299, 0.7394], ["Al", 0.9101, 0.4767, 0.6888], ["N", 0.4417, 0.6721, 0.0843], ["O", 0.4136, 0.0826, 0.1616], ["Ti", 0.8659, 0.9853, 0.8474], ["Al", 0.5, 0.9575, 0.2314], ["Al", 0.1181, 0.8134, 0.84], ["O", 0.7713, 0.0781, 0.2946], ["Al", 0.7106, 0.6608, 0.8048], ["O", 0.1032, 0.9437, 0.5279], ["O", 0.5502, 0.0408, 0.355], ["O", 0.8943, 0.9122, 0.1591], ["O", 0.8402, 0.7871, 0.362], ["N", 0.8365, 0.0726, 0.9898], ["O", 0.1809, 0.7254, 0.1545], ["N", 0.212, 0.2812, 0.213], ["N", 0.665, 0.1615, 0.5061], ["O", 0.5783, 0.4624, 0.9817], ["N", 0.0796, 0.4764, 0.0874], ["O", 0.6803, 0.2231, 0.1399], ["O", 0.0739, 0.8315, 0.3237], ["O", 0.9488, 0.3971, 0.8279], ["Al", 0.4574, 0.3211, 0.4625], ["N", 0.2115, 0.7558, 0.6984], ["Ti", 0.0779, 0.8795, 0.1476], ["Ti", 0.5938, 0.8867, 0.7154], ["Ti", 0.6068, 0.5875, 0.5754], ["O", 0.8323, 0.6121, 0.701], ["O", 0.4288, 0.8942, 0.0167], ["Ti", 0.2325, 0.8391, 0.5537], ["Ti", 0.5703, 0.802, 0.0435], ["O", 0.7451, 0.5748, 0.4576], ["O", 0.3994, 0.5794, 0.8379], ["O", 0.6932, 0.7149, 0.1413], ["O", 0.6259, 0.5245, 0.7481], ["O", 0.727, 0.3245, 0.3363], ["O", 0.4421, 0.8145, 0.2704], ["O", 0.8315, 0.7946, 0.8387], ["O", 0.1754, 0.1488, 0.6593], ["Al", 0.3456, 0.73, 0.7988], ["Al", 0.3188, 0.5516, 0.4736], ["O", 0.2304, 0.6974, 0.4641], ["N", 0.008, 0.5834, 0.3366], ["Ti", 0.0221, 0.0862, 0.5896], ["N", 0.5828, 0.4139, 0.5141], ["Al", 0.8809, 0.0696, 0.1639], ["O", 0.4475, 0.8333, 0.7482], ["Al", 0.8892, 0.6482, 0.4384], ["Al", 0.9286, 0.7495, 0.7082], ["Ti", 0.2281, 0.2239, 0.5059], ["Al", 0.33, 0.4543, 0.7612], ["N", 0.3009, 0.5605, 0.2939], ["O", 0.5809, 0.535, 0.2522], ["O", 0.1259, 0.2596, 0.9259], ["O", 0.2189, 0.9371, 0.1042], ["Al", 0.3038, 0.7991, 0.0687], ["Ti", 0.0828, 0.4156, 0.9297], ["O", 0.6474, 0.7309, 0.6623], ["Ti", 0.2295, 0.4425, 0.1675], ["Al", 0.4852, 0.1805, 0.7887], ["O", 0.7183, 0.984, 0.7829]]}, "structure_after_r2scan": {"lattice_angstrom": [[11.18, -0.143, 0.093], [-0.143, 11.107, -0.135], [0.093, -0.135, 10.998]], "sites_fractional": [["Al", 0.8018, 0.3124, 0.1964], ["O", 0.323, 0.076, 0.8796], ["O", 0.9546, 0.7517, 0.5518], ["O", 0.743, 0.2888, 0.902], ["O", 0.4736, 0.6182, 0.4904], ["O", 0.2561, 0.7714, 0.9214], ["Al", 0.9617, 0.5415, 0.1819], ["Al", 0.8239, 0.7823, 0.208], ["O", 0.5908, 0.2849, 0.7368], ["Ti", 0.0816, 0.1952, 0.2817], ["N", 0.0588, 0.203, 0.4651], ["O", 0.5067, 0.0513, 0.692], ["Ti", 0.2334, 0.1902, 0.8151], ["Ti", 0.7294, 0.0269, 0.4496], ["O", 0.2574, 0.1324, 0.3686], ["O", 0.8869, 0.001, 0.5054], ["O", 0.0356, 0.8483, 0.9838], ["Ti", 0.1472, 0.6761, 0.3153], ["O", 0.3298, 0.4331, 0.0375], ["O", 0.7836, 0.5925, 0.9434], ["Al", 0.6612, 0.4633, 0.3673], ["Al", 0.8603, 0.2667, 0.7933], ["N", 0.8123, 0.4695, 0.1605], ["O", 0.4064, 0.192, 0.5395], ["Al", 0.1418, 0.5924, 0.7013], ["Al", 0.4371, 0.5375, 0.987], ["O", 0.9334, 0.2319, 0.1979], ["N", 0.0291, 0.6658, 0.8255], ["O", 0.6134, 0.9218, 0.5319], ["O", 0.6218, 0.9402, 0.1272], ["O", 0.5421, 0.1306, 0.9338], ["O", 0.484, 0.2687, 0.3127], ["O", 0.6134, 0.7489, 0.9046], ["O", 0.357, 0.9334, 0.5253], ["Al", 0.4173, 0.0457, 0.9999], ["Ti", 0.6966, 0.5493, 0.0886], ["O", 0.0482, 0.0495, 0.2156], ["O", 0.3082, 0.3796, 0.4674], ["O", 0.9287, 0.686, 0.1263], ["Al", 0.6713, 0.3012, 0.5956], ["Al", 0.3499, 0.1981, 0.2513], ["O", 0.0381, 0.514, 0.611], ["Ti", 0.4821, 0.0424, 0.5255], ["O", 0.8122, 0.3485, 0.6605], ["N", 0.3566, 0.296, 0.7838], ["O", 0.2861, 0.5367, 0.6338], ["Ti", 0.9284, 0.7088, 0.9514], ["Al", 0.6915, 0.1577, 0.991], ["O", 0.1815, 0.4848, 0.8223], ["O", 0.0087, 0.9029, 0.759], ["Al", 0.6331, 0.1865, 0.3054], ["Al", 0.9695, 0.8739, 0.4464], ["Al", 0.6385, 0.3982, 0.8441], ["Ti", 0.4491, 0.6485, 0.2576], ["O", 0.9241, 0.1332, 0.7376], ["Al", 0.9113, 0.4781, 0.6918], ["N", 0.4375, 0.6701, 0.0875], ["O", 0.4136, 0.087, 0.1562], ["Ti", 0.8658, 0.9858, 0.8434], ["Al", 0.4944, 0.961, 0.2237], ["Al", 0.1225, 0.8148, 0.8445], ["O", 0.7702, 0.079, 0.2925], ["Al", 0.7128, 0.6618, 0.806], ["O", 0.0983, 0.9494, 0.5313], ["O", 0.5431, 0.0464, 0.3496], ["O", 0.8939, 0.9096, 0.1595], ["O", 0.8429, 0.7859, 0.3656], ["N", 0.8341, 0.0709, 0.9879], ["O", 0.1807, 0.7224, 0.1564], ["N", 0.2145, 0.2841, 0.2139], ["N", 0.6637, 0.1614, 0.5052], ["O", 0.5779, 0.4624, 0.9828], ["N", 0.0804, 0.4719, 0.0898], ["O", 0.6795, 0.2204, 0.1398], ["O", 0.0766, 0.8333, 0.3289], ["O", 0.9491, 0.3975, 0.8301], ["Al", 0.456, 0.3229, 0.4632], ["N", 0.2133, 0.7592, 0.7002], ["Ti", 0.081, 0.8809, 0.1534], ["Ti", 0.5959, 0.8903, 0.6997], ["Ti", 0.6064, 0.587, 0.5772], ["O", 0.835, 0.6125, 0.7012], ["O", 0.4304, 0.8921, 0.0255], ["Ti", 0.2245, 0.8419, 0.5552], ["Ti", 0.5714, 0.7985, 0.0507], ["O", 0.7439, 0.5754, 0.456], ["O", 0.4, 0.5797, 0.8377], ["O", 0.6926, 0.7142, 0.1464], ["O", 0.6285, 0.5244, 0.7487], ["O", 0.7268, 0.3248, 0.337], ["O", 0.4446, 0.8161, 0.2717], ["O", 0.8317, 0.7955, 0.8436], ["O", 0.1744, 0.1505, 0.6556], ["Al", 0.3486, 0.7293, 0.7973], ["Al", 0.3183, 0.5535, 0.4755], ["O", 0.2293, 0.6971, 0.4673], ["N", 0.0071, 0.5842, 0.3375], ["Ti", 0.0197, 0.0921, 0.5878], ["N", 0.5831, 0.4141, 0.5156], ["Al", 0.8807, 0.0668, 0.1615], ["O", 0.4564, 0.83, 0.7508], ["Al", 0.888, 0.6487, 0.4406], ["Al", 0.9313, 0.7505, 0.7116], ["Ti", 0.2284, 0.225, 0.5032], ["Al", 0.3259, 0.4548, 0.7617], ["N", 0.301, 0.561, 0.2955], ["O", 0.5792, 0.5342, 0.2526], ["O", 0.1246, 0.2533, 0.923], ["O", 0.2236, 0.9349, 0.1109], ["Al", 0.3044, 0.7948, 0.0718], ["Ti", 0.0832, 0.4087, 0.9309], ["O", 0.655, 0.7325, 0.6627], ["Ti", 0.2314, 0.4436, 0.1657], ["Al", 0.4814, 0.1786, 0.7881], ["O", 0.7211, 0.9796, 0.7735]]}, "run_times": ["r²SCAN and HSE06 on the channel's crystal in our DFT code (4 atoms): 11 s on 16 vCPUs (Intel Xeon).", "melt, quench and vibrations of the glass with PET-MAD, 6 runs (115 atoms): 2,244 to 2,670 s each on 4 vCPUs (AMD EPYC).", "r²SCAN relaxation of the glass in our DFT code, 6 runs (115 atoms): 169 to 391 s each on 16 vCPUs (AMD EPYC, Intel Xeon).", "levels of the glass in our DFT code, once with HSE06 and twice with dielectric-dependent PBE0, 6 runs (115 atoms): 301 to 462 s each on 16 vCPUs (AMD EPYC, Intel Xeon).", "melt and quench of the insulator on the channel with PET-MAD, 10 runs (303 atoms): 858 to 2,095 s each on 16 vCPUs (AMD EPYC, Intel Xeon).", "r²SCAN relaxation of the stack in our DFT code, 10 runs (393 atoms): 319 to 737 s each on 16 vCPUs (AMD EPYC, Intel Xeon)."]}